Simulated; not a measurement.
{"formula": "TmBi2O4I", "space_group": "P4/mmm", "property": "electric field gradients and quadrupole couplings", "method": {"name": "r²SCAN", "program": "our DFT code", "known_error": "In our tests on 74 crystals, 83 quadrupole couplings of various elements lay typically 10% from the measured ones, and within 25% four times in five, though small ones can be far off."}, "notes": ["The gradients are for atoms at rest. Vzz is the tensor's principal value of largest size. A coupling is the size of eQVzz/h, for the isotope's tabulated quadrupole moment Q (Stone, IAEA, INDC(NDS)-0833, 2021, and for Bi arXiv:2503.19488). The gradients are calculated with harder PAW data than usual, which can change the gradients at elements other than Bi by about a tenth.", "Spin–orbit coupling is left out, which can move the gradients at and beside Bi and I. In our tests it moved some heavy elements' by next to nothing, and Bi's in Bi₂Se₃ by over half.", "Any hyperfine field from the 4f moments of Tm is left out.", "The remaining notes are on the crystal's structure and ground state.", "Tm is calculated as trivalent, with its 4f electrons held in the core, so their moment and levels are left out. Its PAW file is pslibrary's, regenerated with an added f projector that was set by agreement with VASP.", "The gap in r²SCAN is typically 20 to 30% too narrow, by our tests.", "With spin–orbit coupling a gap in r²SCAN is usually too narrow, so it needn't be nearer the real one than the gap without.", "The ground state's values with spin–orbit coupling are our DFT code's without it, plus the changes that VASP finds in r²SCAN, since our DFT code can't add it with our PAW files that hold 4f electrons in the core."], "caution": "Some of these results are doubtful; see the notes after them.", "values": {"sites": {"Tm": {"Vzz_1e21_V_per_m2": null}, "Bi": {"Vzz_1e21_V_per_m2": -22.2, "asymmetry": 0.0, "Vzz_axis": "along c", "isotope": "209Bi", "quadrupole_coupling_size_MHz": 226, "highest_NQR_line_MHz": 37.7}, "O": {"Vzz_1e21_V_per_m2": 6.19, "asymmetry": 0.83, "isotope": "17O", "quadrupole_coupling_size_MHz": 3.83, "highest_NQR_line_MHz": 1.04}, "I": {"Vzz_1e21_V_per_m2": 15.9, "asymmetry": 0.0, "isotope": "127I", "quadrupole_coupling_size_MHz": 265, "highest_NQR_line_MHz": 79.4}}}, "structure": {"cell": {"a": 3.879, "c": 9.663}, "sites": [["Tm", "1a", 0, 0, 0], ["Bi", "2h", 0.5, 0.5, 0.2527], ["O", "4i", 0, 0.5, 0.1383], ["I", "1b", 0, 0, 0.5]], "relaxed_in": "r²SCAN", "starting_structure": "a measured one from the Crystallography Open Database"}, "ground_state": {"method": "r²SCAN", "program": "our DFT code", "energy_above_hull_meV_per_atom": 0, "magnetic_order_without_4f_moments": "none"}, "notes_on_the_results": {"notes": ["In 10²¹ V/m², Vzz comes out as −1.2 (asymmetry 0.00) at Tm. That isn't given as a value, since the 4f electrons are frozen as a round shell, which leaves out their own gradient.", "By Löwdin's projections, Bi's p orbital along the axis of Vzz holds 0.68 electrons, and the two across it 0.55 each on average. These counts move charge from anions to cations, so they compare only between sites with like neighbours, and to about 0.03 electron. In our tests an imbalance of under 0.2 electron followed the gradient poorly.", "Where the asymmetry is near 1, Vzz's sign and axis say little.", "The remaining notes are on the crystal's structure and ground state.", "The ground state's band edges weren't searched for again with spin–orbit coupling, so its gap with that may be too wide."]}, "run_times": {"this_property": ["Our DFT code, r²SCAN single point with electric field gradients (8 atoms, 256 k-points, 800 eV cutoff): 13 s on 4 vCPUs (AMD EPYC).", "Our DFT code, r²SCAN single point (8 atoms, 256 k-points): 12 s on 4 vCPUs (AMD EPYC).", "Together these used 1.7 vCPU-minutes."]}}